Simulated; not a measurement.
{"formula": "SrEu2UO6", "space_group": "P2_1/c", "property": "relaxed structure and formation energy", "method": {"name": "r²SCAN", "program": "dft", "known_error": "On compounds of Pa to Cm in our tests, with or without rVV10, it missed over 50 measured formation enthalpies by 0.07 to 0.08 eV per atom and 147 volumes by 2.2% on average. Its competing phases and elements may have used any of our builds. Put on one zero, their energies agreed within 0.13 meV per atom in nine of ten, but about one magnetic run in fifty ended in another state."}, "notes": ["A learned potential took the relaxation's first steps, and DFT finished it. No distortion of lower symmetry was looked for, except any that an order of spins or orbitals brings, so the crystal may be unstable against one.", "The values with spin–orbit coupling rest on a further run, with no atom moved and the spins started along c. All the others leave it out. With Pa to Cm we haven't tested the coupling's effect on the formation energy against measurement, and it can differ much between functionals and between programs.", "The hull is built from a list of measured and predicted phases of these elements, in the same method. Most of those were relaxed by a learned potential and then loosely by DFT, which in a few left the potential's cell as it was.", "In our tests the cohesive energies of Th to Cm missed by up to 1 eV per atom.", "A label such as O1 counts that element's sites, in the structure's order.", "Our list of phases has no other structure of this formula, so none was compared.", "r²SCAN can make the volume of a compound of divalent Eu 5% too small. It also binds trivalent Eu too weakly, by about 0.6 eV for each Eu atom beyond its usual error, in our test against measurement.", "A partly filled 5f shell has several states in r²SCAN, and a calculation can end in one that is up to 0.1 eV per atom above the lowest, with another gap and another ranking of the magnetic orders.", "The moments on uranium are the spins alone, without the orbital moment, which opposes the spin and is usually as large or larger. The real moments on uranium, and their order, may be quite different, or they may vanish.", "Uranium has no stable isotope, so this crystal is radioactive.", "r²SCAN can give a metal moments that are too large, or that the real one lacks, and can choose the wrong order."], "caution": "Some of these results are doubtful; see the notes after them.", "structure": {"cell": {"a": 5.921, "b": 6.203, "c": 10.386, "beta": 123.88}, "sites": [["Sr", "2a", 0, 0, 0], ["Eu", "4e", 0.222, 0.0466, 0.7321], ["U", "2d", 0.5, 0, 0.5], ["O", "4e", 0.1527, 0.1618, 0.4587], ["O", "4e", 0.231, 0.7202, 0.4015], ["O", "4e", 0.4097, 0.0895, 0.2737]], "relaxed_in": "r²SCAN", "before_relaxation": {"source": "a guess, made by putting other elements into another crystal's structure, and relaxing or resizing it with learned potentials", "space_group": "P2_1/c", "cell": {"a": 5.921, "b": 6.172, "c": 10.467, "beta": 124.13}, "sites": [["Sr", "2a", 0, 0, 0], ["Eu", "4e", 0.222, 0.0484, 0.7366], ["U", "2d", 0.5, 0, 0.5], ["O", "4e", 0.1519, 0.169, 0.4497], ["O", "4e", 0.2293, 0.7209, 0.403], ["O", "4e", 0.4144, 0.0869, 0.2753]]}}, "values": {"formation_energy_eV_per_atom": -3.399, "energy_above_hull_meV_per_atom": 36, "cohesive_energy_eV_per_atom": 6.27, "band_gap_eV": 0.0, "states_at_fermi_level_per_eV_per_atom": 1.15, "unenhanced_sommerfeld_coefficient_mJ_per_K2_per_mol_of_atoms": 2.7, "density_g_per_cm3": 7.61, "volume_Å3_per_atom": 15.83, "magnetic_order": "ferromagnetic", "kind_of_order_is_decided_in_this_method": false, "net_moment_μB_per_formula_unit": 14.0, "formation_energy_with_spin_orbit_eV_per_atom": -3.425, "band_gap_with_spin_orbit_eV": 0.0, "states_at_fermi_level_with_spin_orbit_per_eV_per_atom": 1.19, "dimensions_of_bonding": 3, "is_polar": false, "nearest_neighbours_Å": {"U–O": 2.11, "Eu–O": 2.37, "Sr–O": 2.42}, "neighbours": {"Sr": "6 O (2 at 2.42, 2 at 2.52 and 2 at 2.57 Å) [SrO₆ octahedron, angles 78 to 102°]", "Eu": "7 O (6 at 2.37 to 2.73 and 1 at 3.17 Å) [1 more O at 3.52 Å]", "U": "6 O (2 at 2.11, 2 at 2.17 and 2 at 2.19 Å) [UO₆ octahedron, angles 85 to 95°]", "O1": "1 U at 2.11 Å, 3 Eu (1 at 2.37, 1 at 2.73 and 1 at 3.17 Å) and 1 Sr at 2.42 Å", "O2": "1 U at 2.19 Å, 2 Eu at 2.39 and 2.66 Å and 1 Sr at 2.52 Å", "O3": "1 U at 2.17 Å, 2 Eu at 2.37 and 2.45 Å and 1 Sr at 2.57 Å"}, "shortest_distances_of_other_pairs_Å": {"Sr–Eu": 3.45, "Eu–U": 3.56}, "lowest_mixture_of_other_formulas": [{"formula": "Eu3UO6", "space_group": "R-3", "share_of_atoms": 0.5, "formation_energy_eV_per_atom": -3.474, "structure_is_by_analogy": true}, {"formula": "Sr2EuUO6", "space_group": "P2_1/c", "share_of_atoms": 0.5, "formation_energy_eV_per_atom": -3.395, "structure_is_by_analogy": true}], "energy_above_that_mixture_meV_per_atom": 36}, "notes_on_the_results": {"notes": ["The states at the Fermi level are averaged over about 0.1 eV. Its bands overlap so little that this average may be what gives it most of them, so they and the Sommerfeld coefficient are only rough.", "Through its 6 O, Sr shares faces with 2 Eu, edges with 2 Eu, and corners with 4 Eu and 6 U. Through its 7 O, Eu shares a face with 1 Sr, edges with 1 Sr, 3 Eu and 3 U, and corners with 2 Sr, 4 Eu and 1 U. Through its 6 O, U shares edges with 6 Eu, and corners with 6 Sr and 2 Eu.", "The formation energy is relative to fcc Sr (ferromagnetic in r²SCAN, unlike the real metal; the moments lower that metal by about 8 meV per Sr atom), distorted bcc Eu (antiferromagnetic in r²SCAN), α-U and O₂ molecules.", "Its Eu has a moment of about 6 μB, which marks it as trivalent, or nearly so. The real trivalent ion has no moment in its ground state, since its orbital moment, which is left out here, cancels its spin. r²SCAN also puts its one empty majority-spin 4f level at or just above the Fermi level, which closes any real gap or makes it far too narrow.", "The magnetic order is undecided, since the lowest states are too close to rank with confidence.", "Any gap is under 0.05 eV, as the valence and conduction bands touch or nearly do. r²SCAN puts europium's filled 4f states too high, which often closes a gap, and then makes its magnetic order unreliable. In that functional the crystal's electrons nearly fill whole bands, so the real one may well be a semiconductor. r²SCAN puts the filled 5f levels of uranium too high and the empty ones too low, which can close a gap, and then makes its magnetic order unreliable. Such salts are usually insulators, so the real crystal may well have a gap."]}, "run_times": {"relaxation_and_ground_state": ["The learned potential PET-OMat, first guess at the structure, which DFT may not use (20 atoms): 15 s on 4 vCPUs (Intel Xeon).", "r²SCAN single point (20 atoms, 36 k-points, spin-polarised): 55 s on 4 vCPUs (Intel Xeon).", "r²SCAN single point, 26 runs (spin-polarised): from 11 s (40 atoms, 32 k-points, light settings) to 7.6 min (20 atoms, 288 k-points) on 16 vCPUs, summing to 28 min.", "r²SCAN relaxation, with its SCF unconverged (20 atoms, 126 k-points, spin-polarised): 3.3 min on 16 vCPUs (Intel Xeon).", "r²SCAN relaxation, 3 runs (spin-polarised): from 19 min (40 atoms, 60 k-points, 4 steps) to 1.7 h (20 atoms, 288 k-points, 4 steps) on 32 vCPUs (Intel Xeon), summing to 2.5 h.", "r²SCAN relaxation, 3 runs (spin-polarised): from 3.1 min (40 atoms, 60 k-points, 4 steps) to 17 min (20 atoms, 288 k-points, 5 steps) on 16 vCPUs, summing to 36 min.", "r²SCAN relaxation, stopped by an error (20 atoms, 288 k-points, spin-polarised): 7.9 min on 16 vCPUs (AMD EPYC).", "r²SCAN single point, 3 runs (spin-polarised): from 28 min to 48 min (both of those: 40 atoms, 144 k-points) on 32 vCPUs (Intel Xeon), summing to 2.0 h.", "r²SCAN single point with band energies, 2 runs (20 atoms, 288 k-points, spin-polarised): 59 s (bands at 218 k-points) and 99 s (bands at 20 k-points) on 16 vCPUs.", "r²SCAN single point with density of states (20 atoms, 60 k-points, 480-point k-mesh for the density of states, spin-polarised): 74 s on 16 vCPUs (Intel Xeon).", "r²SCAN+SOC single point with density of states (20 atoms, 60 k-points, 480-point k-mesh for the density of states): 78 s on 16 vCPUs (AMD EPYC).", "Together these used 168 vCPU-hours."]}}